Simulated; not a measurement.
{"formula": "BaNi(SeO3)2", "space_group": "C2/c", "property": "phonon spectrum", "method": {"name": "harmonic phonons by finite displacements in r²SCAN+U", "program": "The DFT code for the forces and phonopy 4.13 for the interpolation, with our own scripts for the force constants and sums", "known_error": "In our tests of r²SCAN on magnetic insulators, mostly with a U, the highest optical frequency at Γ, without any longitudinal shift, was typically 1% from the measured one and at worst 35% (17 crystals), and the entropy, which lacks the spins' part, up to 22% too low (4)."}, "notes": ["The force constants are from frozen waves at 6 distinct wavevectors, on a superlattice that is at least 9 Å across.", "The LO–TO splitting is from Born charges and ε∞ found by perturbation theory with PBEsol+U, on the crystal as relaxed in PBEsol+U, with a U of 6.2 eV on Ni, so the longitudinal modes and the highest frequency are less sure than the rest.", "On a superlattice under 10 Å across the displacements may be off by 5% or more, since it has few of the long waves on which they rest.", "The sums over the modes are given whether or not the crystal survives to each temperature, and leave out anharmonicity, thermal expansion and the spins' part.", "An instability between the calculated wavevectors could be missed, as could a weak one to a uniform strain.", "The Debye temperature is that of a Debye spectrum with the same mean frequency, and can lie far from the usual one, which rests on the sound waves.", "The dispersion's lines are in the reciprocal axes of the conventional cell, and run from Γ up to the wave that doubles the primitive cell. A point with * is interpolated, which is least sure for the lowest branches, and can make a real mode imaginary. At ζ = 0 the longitudinal modes have their shift for that direction. On a superlattice under 10 Å across, a low mode with * can be off by half or more, as one was in our test of HfVGe.", "Wavevectors q are in the reciprocal axes of the conventional cell.", "The remaining notes are on the crystal's structure and ground state.", "In our tests on oxides of divalent Mn or Ni, the gap in r²SCAN with a U was mostly too narrow, by up to 1.8 eV.", "r²SCAN+U can choose the wrong magnetic order, or give one to a crystal that really has none."], "caution": "Some of these results are doubtful; see the notes after them.", "structure": {"cell": {"a": 7.824, "b": 5.202, "c": 15.921, "beta": 97.52}, "sites": [["Ba", "4e", 0, 0.0185, 0.25], ["Ni", "4a", 0, 0, 0], ["Se", "8f", 0.1619, 0.4965, 0.4104], ["O", "8f", 0.0676, 0.209, 0.906], ["O", "8f", 0.0062, 0.2949, 0.0811], ["O", "8f", 0.189, 0.4592, 0.3084]], "relaxed_in": "r²SCAN+U (U = 2.4 eV on Ni)", "starting_structure": "a calculated one from the Open Quantum Materials Database"}, "values": {"has_imaginary_modes": false, "highest_frequency_cm-1": 846, "optical_frequencies_at_gamma_cm-1": [36, 48, 53, 55, 73, 79, 84, 86, 89, 96, 105, 106, 113, 117, 118, 141, 143, 150, 154, 160, 162, 181, 197, 212, 220, 225, 228, 265, 265, 269, 279, 302, 316, 350, 356, 363, 364, 429, 431, 463, 465, 503, 503, 506, 533, 708, 709, 719, 719, 750, 789, 790, 792, 823, 843, 844, 844], "frequencies_at_zone_boundary_cm-1": {"q = (0, 0, 1/2)": [21, 21, 29, 29, 49, 49, 62, 62, 73, 73, 91, 91, 104, 104, 114, 114, 118, 118, 149, 149, 153, 153, 162, 162, 192, 192, 216, 216, 227, 227, 267, 267, 271, 271, 313, 313, 354, 354, 364, 364, 430, 430, 464, 464, 503, 503, 533, 533, 709, 709, 719, 719, 788, 788, 791, 791, 844, 844, 844, 844], "q = (1/2, 1/2, 0)": [37, 49, 49, 61, 67, 73, 77, 88, 89, 92, 96, 101, 104, 107, 117, 124, 128, 140, 149, 155, 184, 185, 187, 192, 193, 194, 209, 219, 224, 231, 237, 238, 272, 276, 284, 293, 340, 346, 367, 373, 449, 466, 467, 479, 485, 490, 508, 516, 736, 746, 752, 753, 759, 776, 795, 808, 826, 829, 832, 840], "q = (1, 0, 0)": [39, 39, 53, 64, 65, 70, 76, 82, 88, 96, 102, 104, 109, 118, 121, 125, 126, 133, 136, 137, 144, 154, 160, 165, 175, 180, 209, 210, 212, 212, 256, 263, 264, 274, 298, 304, 355, 366, 372, 375, 440, 441, 476, 479, 489, 504, 515, 528, 716, 716, 730, 730, 768, 775, 785, 793, 833, 834, 839, 840], "q = (1, 0, 1/2)": [39, 39, 59, 59, 71, 71, 74, 74, 93, 93, 102, 102, 114, 114, 122, 122, 131, 131, 136, 136, 149, 149, 163, 163, 177, 177, 210, 210, 211, 211, 263, 263, 265, 265, 302, 302, 360, 360, 374, 374, 441, 441, 477, 477, 495, 495, 523, 523, 716, 716, 730, 730, 770, 770, 790, 790, 833, 833, 839, 839], "q = (1/2, 1/2, 1/2)": [41, 44, 52, 58, 67, 78, 78, 83, 89, 91, 96, 100, 104, 107, 118, 125, 132, 135, 150, 155, 183, 184, 187, 193, 194, 194, 208, 219, 224, 233, 236, 237, 273, 275, 284, 293, 341, 345, 368, 372, 450, 462, 470, 480, 484, 489, 509, 515, 737, 745, 752, 755, 759, 774, 800, 804, 828, 828, 832, 840]}, "dispersion_cm-1": {"(ζ, 0, 0)": {"ζ = 0": [0, 0, 0, 36, 48, 54, 55, 73, 79, 84, 86, 89, 96, 105, 113, 117, 118, 128, 143, 150, 150, 160, 162, 167, 184, 197, 212, 220, 225, 232, 265, 265, 269, 279, 316, 316, 350, 356, 363, 364, 429, 431, 463, 475, 503, 503, 513, 533, 709, 709, 719, 722, 779, 789, 790, 792, 833, 843, 844, 844], "ζ = 1/2*": [31, 35, 53, 56, 61, 62, 69, 73, 80, 91, 92, 101, 110, 111, 114, 118, 124, 125, 133, 139, 155, 157, 161, 170, 173, 178, 211, 211, 217, 226, 264, 266, 269, 271, 305, 309, 355, 362, 366, 369, 435, 438, 471, 477, 493, 502, 515, 531, 712, 712, 725, 726, 764, 781, 786, 809, 831, 836, 840, 843], "ζ = 1": [39, 39, 53, 64, 65, 70, 76, 82, 88, 96, 102, 104, 109, 118, 121, 125, 126, 133, 136, 137, 144, 154, 160, 165, 175, 180, 209, 210, 212, 212, 256, 263, 264, 274, 298, 304, 355, 366, 372, 375, 440, 441, 476, 479, 489, 504, 515, 528, 716, 716, 730, 730, 768, 775, 785, 793, 833, 834, 839, 840]}, "(0, ζ, 0)": {"ζ = 0": [0, 0, 0, 36, 49, 53, 55, 73, 84, 86, 88, 96, 96, 105, 106, 113, 117, 120, 141, 143, 150, 154, 160, 162, 181, 198, 212, 220, 225, 228, 265, 269, 279, 291, 302, 316, 350, 363, 364, 371, 429, 431, 463, 465, 503, 503, 506, 535, 709, 709, 719, 750, 784, 789, 792, 823, 826, 843, 844, 844], "ζ = 1/2*": [42, 55, 61, 63, 65, 79, 79, 86, 92, 92, 96, 98, 109, 109, 113, 117, 128, 139, 151, 153, 174, 180, 186, 191, 194, 196, 207, 214, 230, 231, 232, 236, 275, 275, 284, 290, 339, 348, 366, 376, 452, 464, 472, 480, 481, 489, 509, 516, 744, 745, 750, 756, 760, 773, 791, 810, 821, 829, 839, 842], "ζ = 1": [39, 39, 53, 64, 65, 70, 76, 82, 88, 96, 102, 104, 109, 118, 121, 125, 126, 133, 136, 137, 144, 154, 160, 165, 175, 180, 209, 210, 212, 212, 256, 263, 264, 274, 298, 304, 355, 366, 372, 375, 440, 441, 476, 479, 489, 504, 515, 528, 716, 716, 730, 730, 768, 775, 785, 793, 833, 834, 839, 840]}, "(0, 0, ζ)": {"ζ = 0": [0, 0, 0, 36, 48, 54, 55, 73, 79, 84, 86, 89, 96, 105, 113, 116, 117, 118, 143, 150, 150, 160, 162, 163, 187, 197, 212, 220, 225, 228, 265, 265, 269, 279, 309, 316, 353, 356, 363, 364, 429, 431, 463, 465, 503, 503, 531, 533, 709, 709, 719, 719, 786, 789, 790, 792, 842, 843, 844, 844], "ζ = 1/4*": [10, 15, 25, 30, 42, 54, 64, 70, 70, 78, 87, 93, 100, 105, 113, 116, 117, 118, 145, 150, 150, 158, 161, 163, 189, 196, 213, 219, 226, 227, 266, 267, 269, 276, 310, 315, 353, 355, 363, 364, 429, 431, 463, 465, 503, 503, 532, 534, 709, 709, 719, 719, 787, 789, 790, 792, 843, 844, 844, 844], "ζ = 1/2": [21, 21, 29, 29, 49, 49, 62, 62, 73, 73, 91, 91, 104, 104, 114, 114, 118, 118, 149, 149, 153, 153, 162, 162, 192, 192, 216, 216, 227, 227, 267, 267, 271, 271, 313, 313, 354, 354, 364, 364, 430, 430, 464, 464, 503, 503, 533, 533, 709, 709, 719, 719, 788, 788, 791, 791, 844, 844, 844, 844]}}, "density_of_states": {"bin_width_cm-1": 50, "percent_of_modes": [4, 15, 14, 11, 8, 8, 2, 5, 2, 8, 4, 0, 0, 0, 6, 6, 8]}, "mean_frequency_cm-1": 336, "mean_frequency_by_element_cm-1": {"Ba": 93, "Ni": 196, "Se": 264, "O": 424}, "debye_temperature_of_the_mean_frequency_K": 644, "widest_gap_cm-1": 169, "branch_groups": [{"branches": 36, "range_cm-1": [0, 323], "kinetic_energy_percent": {"O": 44, "Se": 24, "Ba": 17, "Ni": 15}}, {"branches": 4, "range_cm-1": [339, 377], "kinetic_energy_percent": {"O": 89}}, {"branches": 8, "range_cm-1": [429, 539], "kinetic_energy_percent": {"O": 80, "Se": 14}}, {"branches": 12, "range_cm-1": [708, 846], "kinetic_energy_percent": {"O": 85, "Se": 15}}], "zero_point_energy_meV_per_atom": 62.4, "vibrational_free_energy_meV_per_atom": {"50 K": 62, "100 K": 59, "200 K": 45, "298 K": 23, "600 K": -81, "1000 K": -274}, "vibrational_entropy_J_per_K_mol_atoms": {"50 K": 3.1, "100 K": 8.6, "200 K": 17.9, "298 K": 25.0, "600 K": 40.0, "1000 K": 52.1}, "isochoric_heat_capacity_J_per_K_mol_atoms": {"50 K": 5.4, "100 K": 10.6, "200 K": 16.2, "298 K": 19.3, "600 K": 23.0, "1000 K": 24.2}, "isochoric_specific_heat_at_298_K_J_per_g_K": 0.43, "mean_on_site_force_constant_N_per_m": {"Ba": 87, "Ni": 191, "Se": 600, "O": 233}, "rms_displacement_along_one_axis_at_298_K_Å": {"Ba": 0.111, "Ni": 0.13, "Se": 0.1, "O": 0.131}, "rms_displacement_along_one_axis_at_0_K_Å": {"Ba": 0.041, "Ni": 0.05, "Se": 0.041, "O": 0.066}, "rms_displacement_by_axis_at_298_K_Å": {"Ba": {"a": 0.114, "b": 0.119, "c": 0.096}, "Ni": {"a": 0.17, "b": 0.087, "c": 0.106}, "Se": {"a": 0.113, "b": 0.093, "c": 0.092}, "O": {"a": 0.147, "b": 0.123, "c": 0.116}}}, "ground_state": {"method": "r²SCAN+U", "program": "dft", "energy_above_hull_meV_per_atom": 68, "magnetic_order": "ferromagnetic", "kind_of_order_is_decided_in_this_method": false}, "notes_on_the_results": {"notes": ["Those differ slightly, which adds to the error of any difference between the runs, and can by itself fail a check.", "The optical frequencies at Γ are without the shift of the longitudinal modes, which takes none above the highest.", "The zone's boundary is listed only where a wave doubles the cell. The softest mode there has 35% of its kinetic energy on Ba, 33% on Se, 20% on O and 12% on Ni, and moves the atoms mostly along a.", "The forces are those of its calculated ferromagnetic order at 0 K.", "The remaining notes are on the crystal's structure and ground state.", "The crystal lies 68 meV per atom above another structure of this formula, one built by analogy with a form of BaCoSe₂O₆, in space group Pnma.", "The magnetic order is undecided, since the lowest states are too close to rank with confidence."]}, "run_times": {"this_property": ["r²SCAN+U single point, 146 runs (spin-polarised): from 16 s (20 atoms, 96 k-points) to 5.3 min (40 atoms, 48 k-points) on 16 vCPUs, summing to 3.3 h.", "PBEsol+U single point, 6 runs (20 atoms, spin-polarised): from 11 s (16 k-points, light settings) to 33 s (30 k-points) on 4 vCPUs (Intel Xeon), summing to 2.2 min.", "PBEsol+U single point (20 atoms, 128 k-points, spin-polarised): 11 s on 16 vCPUs (AMD EPYC).", "PBEsol+U search for the lowest filling of the orbitals, 2 runs (20 atoms, 9 k-points, spin-polarised, light settings): 24 s to 2.4 min each on 4 vCPUs (Intel Xeon).", "PBEsol+U single point, 2 runs (20 atoms, spin-polarised): 99 s (16 k-points, light settings) and 5.2 min (30 k-points) on 4 vCPUs (Intel Xeon).", "PBEsol+U relaxation (20 atoms, 30 k-points, spin-polarised, 7 steps): 13 s on 16 vCPUs (AMD EPYC).", "PBEsol+U single point with band energies, 2 runs (20 atoms, 128 k-points, spin-polarised): 10 s (bands at 5 k-points) and 18 s (bands at 78 k-points) on 16 vCPUs (AMD EPYC).", "PBEsol+U DFPT permittivity and Born charges with their ground state (20 atoms, 48 k-points, further k-points of its own for the field's response, spin-polarised): 2.0 min on 16 vCPUs (AMD EPYC).", "phonopy, phonon spectrum and thermal properties from given force constants (20 atoms): 11 s on 4 vCPUs (Intel Xeon).", "phonopy, phonon density of states from given force constants (20 atoms): 5 s on 4 vCPUs (Intel Xeon).", "phonopy, phonon dispersion from given force constants (20 atoms): 2 s on 4 vCPUs (Intel Xeon).", "Together these used 54 vCPU-hours."]}}